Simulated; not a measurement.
{"formula": "Sr8P5F", "space_group": "I-4", "property": "phonon spectrum", "method": {"name": "harmonic phonons by finite displacements in r²SCAN+rVV10", "program": "Our DFT code for the forces and phonopy 4.13 for the interpolation, with our own scripts for the force constants and sums", "known_error": "In our tests of r²SCAN, 11 of 136 crystals with a measured structure had an imaginary mode, and in 7 crystals whose lowest mode was at 20i to 73i cm⁻¹, VASP's lay within 9 cm⁻¹ of it."}, "notes": ["The force constants are from frozen waves at 4 distinct wavevectors, on a superlattice that is at least 15 Å across.", "The LO–TO splitting is from Born charges and ε∞ found by perturbation theory in our DFT code with r²SCAN.", "The optical frequencies at Γ are without the shift of the longitudinal modes.", "The zone's boundary is listed only where a wave doubles the cell.", "The dispersion's lines are in the reciprocal axes of the conventional cell, and run from Γ up to the wave that doubles the primitive cell. A point with * is interpolated, which is least sure for the lowest branches, and can make a real mode imaginary. At ζ = 0 the longitudinal modes have their shift for that direction.", "A negative frequency is an imaginary one.", "Wavevectors q are in the reciprocal axes of the conventional cell.", "The remaining notes are on the crystal's structure and ground state.", "The gap in r²SCAN+rVV10 is typically 20 to 30% too narrow, by our tests."], "caution": "Some of these results are doubtful; see the notes after them.", "values": {"has_imaginary_modes": true, "most_imaginary_frequency_cm-1": -90, "most_imaginary_at": "Γ", "highest_frequency_cm-1": 301, "optical_frequencies_at_gamma_cm-1": [-90, -90, -40, 61, 65, 65, 67, 80, 80, 92, 100, 111, 112, 112, 112, 124, 124, 131, 143, 147, 158, 160, 162, 162, 166, 172, 172, 176, 184, 227, 227, 229, 234, 252, 252, 253, 261, 262, 262], "highest_longitudinal_frequency_at_gamma_cm-1": 301, "frequencies_at_zone_boundary_cm-1": {"q = (1/2, 0, 1/2)": [-87, -77, -37, 42, 53, 57, 72, 76, 83, 84, 89, 92, 99, 101, 104, 109, 112, 115, 120, 123, 126, 131, 140, 140, 145, 158, 160, 162, 171, 173, 181, 185, 230, 232, 234, 240, 242, 248, 264, 269, 283, 285], "q = (0, 0, 1)": [-87, -87, -30, 56, 56, 62, 72, 72, 73, 83, 83, 83, 89, 99, 99, 109, 110, 123, 129, 129, 138, 138, 144, 144, 151, 151, 155, 171, 171, 176, 179, 179, 231, 231, 244, 244, 256, 257, 257, 258, 266, 269], "q = (1/2, 1/2, 0)": [-81, -68, -46, 33, 48, 59, 61, 77, 81, 83, 88, 89, 97, 100, 103, 107, 108, 119, 123, 123, 131, 132, 139, 144, 148, 160, 161, 162, 163, 170, 180, 198, 228, 234, 234, 242, 243, 249, 261, 271, 273, 285]}, "dispersion_cm-1": {"(ζ, 0, 0)": {"ζ = 0": [-90, -69, -40, 0, 0, 0, 61, 65, 66, 67, 80, 80, 92, 100, 111, 112, 112, 114, 124, 128, 131, 143, 147, 158, 160, 162, 165, 166, 172, 176, 184, 198, 227, 229, 234, 244, 252, 253, 258, 261, 262, 294], "ζ = 1/2*": [-87, -72, -39, 39, 42, 50, 64, 69, 77, 77, 84, 88, 94, 102, 103, 109, 111, 114, 121, 128, 135, 137, 142, 146, 152, 158, 162, 166, 170, 174, 176, 196, 230, 231, 236, 243, 246, 250, 260, 264, 271, 285], "ζ = 1": [-87, -87, -30, 56, 56, 62, 72, 72, 73, 83, 83, 83, 89, 99, 99, 109, 110, 123, 129, 129, 138, 138, 144, 144, 151, 151, 155, 171, 171, 176, 179, 179, 231, 231, 244, 244, 256, 257, 257, 258, 266, 269]}, "(ζ, ζ, 0)": {"ζ = 0": [-90, -69, -40, 0, 0, 0, 61, 65, 66, 67, 80, 80, 92, 100, 111, 112, 112, 114, 124, 128, 131, 143, 147, 158, 160, 162, 165, 166, 172, 176, 184, 198, 227, 229, 234, 244, 252, 253, 258, 261, 262, 294], "ζ = 1/4*": [-86, -69, -41, 29, 30, 51, 60, 65, 69, 74, 82, 84, 94, 103, 106, 107, 111, 117, 122, 127, 135, 138, 141, 152, 156, 160, 163, 165, 167, 174, 181, 197, 228, 231, 234, 245, 245, 251, 258, 265, 270, 290], "ζ = 1/2": [-81, -68, -46, 33, 48, 59, 61, 77, 81, 83, 88, 89, 97, 100, 103, 107, 108, 119, 123, 123, 131, 132, 139, 144, 148, 160, 161, 162, 163, 170, 180, 198, 228, 234, 234, 242, 243, 249, 261, 271, 273, 285]}, "(0, 0, ζ)": {"ζ = 0": [-90, -90, -11, 0, 0, 0, 63, 65, 65, 67, 80, 80, 92, 100, 112, 112, 112, 116, 124, 124, 131, 143, 150, 158, 162, 162, 166, 172, 172, 175, 180, 187, 227, 227, 234, 244, 252, 252, 261, 262, 262, 301], "ζ = 1/2*": [-88, -88, -33, 42, 42, 57, 73, 73, 78, 80, 91, 91, 97, 101, 104, 105, 105, 116, 116, 125, 128, 134, 146, 149, 154, 154, 164, 169, 173, 173, 175, 183, 229, 229, 241, 243, 243, 249, 266, 267, 267, 291], "ζ = 1": [-87, -87, -30, 56, 56, 62, 72, 72, 73, 83, 83, 83, 89, 99, 99, 109, 110, 123, 129, 129, 138, 138, 144, 144, 151, 151, 155, 171, 171, 176, 179, 179, 231, 231, 244, 244, 256, 257, 257, 258, 266, 269]}}, "density_of_states": {"bin_width_cm-1": 20, "percent_of_modes": [0, 2, 5, 9, 10, 11, 10, 9, 11, 3, 0, 7, 7, 7, 2, 0], "percent_imaginary": 7.1}, "mean_frequency_cm-1": null, "zero_point_energy_meV_per_atom": null, "vibrational_entropy_J_per_K_mol_atoms": null, "isochoric_heat_capacity_J_per_K_mol_atoms": null}, "structure": {"cell": {"a": 9.104, "c": 9.268}, "sites": [["Sr", "8g", 0.0632, 0.1873, 0.3035], ["Sr", "8g", 0.0734, 0.311, 0.9264], ["P", "2a", 0, 0, 0], ["P", "8g", 0.1309, 0.2501, 0.6169], ["F", "2c", 0, 0.5, 0.25]], "relaxed_in": "r²SCAN+rVV10", "starting_structure": "a calculated one from the Alexandria database"}, "ground_state": {"method": "r²SCAN+rVV10", "program": "our DFT code", "energy_above_hull_meV_per_atom": 49, "magnetic_order": "none"}, "notes_on_the_results": {"notes": ["There are imaginary modes at 4 of the 4 wavevectors that were calculated. The lowest calculated mode is 90i cm⁻¹ at Γ. It has 62% of its kinetic energy on F and 35% on Sr, and moves the atoms mostly perpendicular to c. F moves furthest. So the crystal would distort at 0 K, unless zero-point motion prevents it. Heat can make such a structure stable, which harmonic phonons can't show.", "The sums over the modes don't count as values, since they need every mode to be real. With every imaginary mode, which is 7.1% of all, taken as a real one of the same size, the sums over the zone give a mean frequency of 146 cm⁻¹, a zero-point energy of 27.1 meV per atom, and at 298 K an entropy of 37.7 and a heat capacity of 23.7 J/(K·mol of atoms). The lowest gap in the spectrum runs from 199 to 227 cm⁻¹."]}, "run_times": {"this_property": ["Our DFT code, r²SCAN+rVV10 single point (14 atoms, 4×4×4 k-mesh): 28 s on 4 vCPUs (AMD EPYC).", "Our DFT code, r²SCAN+rVV10 single point, 96 runs: from 13 s (14 atoms, 4×4×4 k-mesh) to 31 s (28 atoms, 32 k-points) on 16 vCPUs (AMD EPYC), summing to 34 min.", "Our DFT code, r²SCAN DFPT permittivity and Born charges with their ground state (14 atoms, 4×4×4 k-mesh, further k-points of its own for the field's response): 31 s on 16 vCPUs (AMD EPYC).", "phonopy, phonon spectrum and thermal properties from given force constants (14 atoms): 2 s on 4 vCPUs (AMD EPYC).", "phonopy, phonon density of states from given force constants (14 atoms): 2 s on 4 vCPUs (AMD EPYC).", "phonopy, phonon dispersion from given force constants (14 atoms): 1 s on 4 vCPUs (AMD EPYC).", "Together these used 9.3 vCPU-hours."]}}